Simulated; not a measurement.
{"formula": "Ba5Bi2OSe", "space_group": "P4/mmm", "property": "band gap under pressure", "method": {"name": "r²SCAN+rVV10, from cells of slightly less and more volume with the shape and atoms relaxed, at 0 K", "program": "dft", "known_error": "In our tests of r²SCAN on nine mostly stiff crystals without moments, the gap's dE/d ln V was on average 1.0 eV from the measured one and its dE/dP 7 meV per GPa, though a soft crystal's error per GPa can be many times that."}, "notes": ["The remaining notes are on the crystal's structure and ground state.", "The ground state's two gaps alone don't show whether spin–orbit coupling has inverted the bands.", "Without spin–orbit coupling, the gap in r²SCAN+rVV10 of a compound of Pb, Bi or Po can be far wider than the real one, as it is in PbTe and Bi₂Te₃.", "With spin–orbit coupling a gap in r²SCAN+rVV10 is usually too narrow, unless the bands are inverted, so it needn't be nearer the real one than the gap without."], "caution": "Some of these results are doubtful; see the notes after them.", "values": {"gap_slope_with_pressure_meV_per_GPa": -47.3, "gap_slope_with_log_volume_eV": 1.73, "least_direct_gap_slope_with_log_volume_eV": 1.73, "hydrostatic_bulk_modulus_GPa": 36.5}, "structure": {"cell": {"a": 5.183, "c": 12.556}, "sites": [["Ba", "1a", 0, 0, 0], ["Ba", "2e", 0, 0.5, 0.5], ["Ba", "2h", 0.5, 0.5, 0.2504], ["Bi", "2g", 0, 0, 0.2909], ["O", "1d", 0.5, 0.5, 0.5], ["Se", "1c", 0.5, 0.5, 0]], "relaxed_in": "r²SCAN+rVV10", "starting_structure": "a calculated one from the Alexandria database"}, "ground_state": {"method": "r²SCAN+rVV10", "program": "dft", "energy_above_hull_meV_per_atom": 53, "band_gap_eV": 0.77, "band_gap_with_spin_orbit_eV": 0.25, "magnetic_order": "none"}, "notes_on_the_results": {"notes": ["With 2% less and more volume (steps of 0.02 in ln V), and the shape and atoms relaxed, the pressure changes by +0.76 and −0.70 GPa, which is a bulk modulus of 36.5 GPa. Each 1% of volume changes a by 0.33% and c by 0.34%.", "The r²SCAN+rVV10 gap changes by −35 meV when squeezed and by +34 meV when stretched, so dE/d ln V is 1.73 eV and dE/dP is −47.3 meV per GPa.", "The gap stays direct, so the least direct gap has nearly the same slope.", "Spin–orbit coupling more than halves the gap in r²SCAN+rVV10, so these values, which leave it out, may be far off."]}, "run_times": {"this_property": ["r²SCAN+rVV10 relaxation in a fixed cell, 5 runs (9 atoms, 100 k-points): from 9 s (2 steps) to 17 s (4 steps) on 16 vCPUs (Intel Xeon), summing to 66 s.", "r²SCAN+rVV10 single point with band energies, 3 runs (9 atoms, 72 k-points, bands at 15 k-points): 26 to 27 s each on 4 vCPUs (Intel Xeon), summing to 79 s.", "Together these used 23 vCPU-minutes."]}}